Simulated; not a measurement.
{"formula": "Sc3MgCu8", "space_group": "P3m1", "property": "plasma frequency and Fermi velocity", "method": {"name": "r²SCAN", "program": "The DFT code and BoltzTraP2 26.3.1", "known_error": "In our tests on 28 metals, its plasma frequencies missed the measured ones by 13% in the median and were mostly too high, most of all in the magnets Fe and FeSn, at 1.7 and 2.6 times the measured."}, "notes": ["BoltzTraP2 interpolated the bands from 348 irreducible k-points. The sums over the Fermi surface are at 300 K, without spin–orbit coupling. The plasma frequency is Drude's, unscreened. All electrons are taken to have one mean free path λ, which isn't calculated. Correlations that make electrons heavier are left out."], "structure": {"cell": {"a": 4.986, "c": 8.102}, "sites": [["Sc", "1a", 0, 0, 0], ["Sc", "1a", 0, 0, 0.3841], ["Sc", "1b", "1/3", "2/3", 0.521], ["Mg", "1b", "1/3", "2/3", 0.8936], ["Cu", "1c", "2/3", "1/3", 0.4459], ["Cu", "1c", "2/3", "1/3", 0.9469], ["Cu", "3d", 0.4979, 0.5021, 0.1989], ["Cu", "3d", 0.8344, 0.1656, 0.6978]], "relaxed_in": "r²SCAN", "starting_structure": "a calculated one from the Alexandria database"}, "values": {"plasma_frequency_eV": 3.31, "rms_fermi_velocity_1e5_m_per_s": 3.33, "resistivity_times_mean_free_path_1e-16_ohm_m2": 15.7, "lowest_plasma_frequency_eV": 2.91, "highest_plasma_frequency_eV": 3.5, "resistivity_times_mean_free_path_along_best_axis_1e-16_ohm_m2": 14.5, "resistivity_times_mean_free_path_along_worst_axis_1e-16_ohm_m2": 18.9}, "ground_state": {"method": "r²SCAN", "program": "dft", "energy_above_hull_meV_per_atom": 8, "magnetic_order": "none"}, "notes_on_the_results": {"notes": ["The plasma frequency is 3.50 eV in the ab plane and 2.91 along c, with a root mean square of 3.31. On their own k-mesh, these sums have 0.55 states per eV and atom at the Fermi level.", "The resistivity times λ is 14.5 × 10⁻¹⁶ Ω m² in the ab plane and 18.9 along c, with a harmonic mean of 15.7."]}, "run_times": {"this_property": ["r²SCAN single point with band energies (12 atoms, 288 k-points, bands at 54 k-points): 33 s on 4 vCPUs (AMD EPYC).", "r²SCAN single point with band energies, 4 runs (12 atoms, 288 k-points): from 17 s (bands at 147 k-points) to 49 s (bands at 320 k-points) on 16 vCPUs (AMD EPYC), summing to 2.1 min.", "BoltzTraP2, band interpolation and Boltzmann transport, 3 runs (12 atoms, 8 bands): from 4 s (54 irreducible k-points) to 4 s (348 irreducible k-points) on 4 vCPUs (AMD EPYC), summing to 12 s.", "Together these used 37 vCPU-minutes."]}}